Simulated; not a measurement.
{"formula": "BaPdAs2", "space_group": "Cmcm", "property": "phonon spectrum", "method": {"name": "harmonic phonons by finite displacements in r²SCAN", "program": "Our DFT code for the forces and phonopy 4.13 for the interpolation, with our own scripts for the force constants and sums", "known_error": "In our tests of r²SCAN, 11 of 136 crystals with a measured structure had an imaginary mode, and in 7 crystals whose lowest mode was at 20i to 73i cm⁻¹, VASP's lay within 9 cm⁻¹ of it."}, "notes": ["The force constants are from frozen waves at 13 distinct wavevectors, on a superlattice that is at least 13 Å across. The softest waves were calculated again with more k-points.", "The electrons are smeared by 0.15 eV, which weakens any anomaly that comes from the Fermi surface.", "The zone's boundary is listed only where a wave doubles the cell.", "In a metal an imaginary mode can depend on the functional: in our test on a compound without moments, one of about 70i cm⁻¹ in r²SCAN was a real 75 in PBEsol.", "The k-points can move a metal's low modes far: in our tests a denser mesh raised one by half in one metal, and made a large imaginary one real in another.", "The dispersion's lines are in the reciprocal axes of the conventional cell, and run from Γ up to the wave that doubles the primitive cell. A point with * is interpolated, which is least sure for the lowest branches, and can make a real mode imaginary.", "A negative frequency is an imaginary one.", "Wavevectors q are in the reciprocal axes of the conventional cell. After ≡ comes the shortest equivalent one."], "caution": "Some of these results are doubtful; see the notes after them.", "structure": {"cell": {"a": 4.727, "b": 17.349, "c": 4.608}, "sites": [["Ba", "4c", 0, 0.1055, 0.25], ["Pd", "4c", 0, 0.3126, 0.25], ["As", "4c", 0, 0.4619, 0.25], ["As", "4c", 0, 0.7498, 0.25]], "relaxed_in": "r²SCAN", "starting_structure": "a calculated one from the Materials Project"}, "values": {"has_imaginary_modes": true, "most_imaginary_frequency_cm-1": -11, "most_imaginary_at": "q = (0, 1/2, 0)", "highest_frequency_cm-1": 193, "optical_frequencies_at_gamma_cm-1": [39, 74, 75, 78, 84, 90, 96, 97, 98, 102, 108, 124, 129, 140, 144, 152, 157, 176, 184, 186, 191], "frequencies_at_zone_boundary_cm-1": {"q = (1, 0, 0) ≡ (0, 1, 0)": [-9, 41, 49, 50, 69, 81, 82, 86, 86, 94, 95, 103, 105, 109, 112, 125, 139, 148, 152, 156, 175, 184, 187, 192], "q = (1/2, 1/2, 0)": [44, 62, 71, 72, 73, 81, 82, 83, 84, 85, 87, 99, 106, 109, 111, 123, 143, 155, 156, 170, 177, 178, 186, 187], "q = (0, 0, 1/2)": [64, 64, 73, 73, 82, 82, 84, 84, 89, 89, 111, 111, 111, 111, 133, 133, 151, 151, 156, 156, 172, 172, 189, 189], "q = (1, 0, 1/2) ≡ (0, 1, 1/2)": [66, 66, 66, 66, 84, 84, 85, 85, 93, 93, 110, 110, 118, 118, 125, 125, 148, 148, 156, 156, 173, 173, 188, 188], "q = (1/2, 1/2, 1/2)": [76, 76, 79, 79, 86, 86, 88, 88, 91, 91, 120, 120, 123, 123, 133, 133, 136, 136, 154, 154, 179, 179, 192, 192]}, "dispersion_cm-1": {"(ζ, 0, 0)": {"ζ = 0": [0, 0, 0, 39, 74, 75, 78, 84, 90, 96, 97, 98, 102, 108, 124, 129, 140, 144, 152, 157, 176, 184, 187, 191], "ζ = 1/4*": [34, 43, 47, 65, 74, 78, 79, 82, 93, 93, 95, 96, 100, 104, 121, 125, 141, 143, 160, 167, 173, 181, 186, 190], "ζ = 1/2": [47, 60, 70, 73, 77, 77, 83, 83, 84, 85, 86, 99, 106, 108, 111, 123, 143, 155, 156, 170, 177, 178, 186, 187], "ζ = 3/4*": [24, 51, 52, 59, 77, 79, 88, 89, 89, 95, 95, 98, 98, 101, 108, 128, 139, 146, 161, 168, 173, 180, 187, 189], "ζ = 1": [-9, 41, 49, 50, 69, 81, 82, 86, 86, 94, 95, 103, 105, 109, 112, 125, 139, 148, 152, 156, 175, 184, 187, 192]}, "(0, ζ, 0)": {"ζ = 0": [0, 0, 0, 39, 74, 75, 78, 84, 90, 96, 97, 98, 102, 108, 124, 129, 140, 144, 152, 157, 176, 184, 187, 191], "ζ = 1/4*": [-8, 12, 20, 43, 70, 75, 80, 85, 92, 96, 96, 99, 101, 108, 121, 129, 139, 144, 152, 157, 176, 184, 187, 191], "ζ = 1/2": [-11, 23, 40, 49, 63, 76, 83, 86, 94, 96, 99, 99, 101, 108, 115, 127, 138, 145, 152, 157, 175, 184, 187, 192], "ζ = 7/12*": [-11, 27, 46, 50, 61, 77, 84, 86, 94, 96, 97, 100, 102, 108, 114, 127, 138, 146, 152, 156, 175, 184, 187, 192], "ζ = 3/4*": [-10, 34, 50, 55, 58, 79, 85, 86, 91, 94, 95, 103, 103, 109, 113, 126, 138, 147, 152, 156, 175, 184, 187, 192], "ζ = 1": [-9, 41, 49, 50, 69, 81, 82, 86, 86, 94, 95, 103, 105, 109, 112, 125, 139, 148, 152, 156, 175, 184, 187, 192]}, "(0, 0, ζ)": {"ζ = 0": [0, 0, 0, 39, 74, 75, 78, 84, 90, 96, 97, 98, 102, 108, 124, 129, 140, 144, 152, 157, 176, 184, 187, 191], "ζ = 1/24*": [-4, 6, 13, 42, 74, 75, 78, 85, 90, 96, 98, 98, 102, 108, 124, 129, 140, 145, 152, 157, 176, 184, 187, 192], "ζ = 1/8*": [12, 18, 39, 58, 75, 77, 82, 88, 90, 94, 96, 102, 106, 110, 125, 127, 139, 147, 153, 157, 173, 182, 188, 192], "ζ = 1/4*": [35, 36, 71, 74, 77, 78, 85, 89, 92, 93, 94, 99, 112, 123, 126, 127, 140, 154, 155, 156, 166, 180, 190, 191], "ζ = 3/8*": [51, 57, 76, 77, 80, 81, 87, 87, 89, 94, 98, 103, 115, 118, 130, 136, 142, 156, 156, 159, 164, 178, 188, 190], "ζ = 1/2": [64, 64, 73, 73, 82, 82, 84, 84, 89, 89, 111, 111, 111, 111, 133, 133, 151, 151, 156, 156, 172, 172, 189, 189]}}, "density_of_states": {"bin_width_cm-1": 10, "percent_of_modes": [0, 0, 0, 1, 2, 3, 5, 9, 14, 12, 7, 6, 7, 3, 6, 6, 4, 7, 6, 4], "percent_imaginary": "<0.1"}, "mean_frequency_cm-1": null, "zero_point_energy_meV_per_atom": null, "vibrational_entropy_J_per_K_mol_atoms": null, "isochoric_heat_capacity_J_per_K_mol_atoms": null}, "ground_state": {"method": "r²SCAN", "program": "our DFT code", "energy_above_hull_meV_per_atom": 0, "magnetic_order": "none"}, "notes_on_the_results": {"notes": ["There are imaginary modes at 2 of the 13 wavevectors that were calculated. The lowest calculated mode is 11i cm⁻¹ at q = (0, 1/2, 0). It has 40% of its kinetic energy on As, 32% on Ba and 28% on Pd, and moves the atoms mostly along c. So the crystal, as calculated, would probably distort at 0 K, unless zero-point motion prevents it. Heat can make such a structure stable, which harmonic phonons can't show.", "The sums over the modes don't count as values, since they need every mode to be real. With every imaginary mode taken as a real one of the same size, the sums over the zone give a mean frequency of 116 cm⁻¹, a zero-point energy of 21.6 meV per atom, and at 298 K an entropy of 41.6 and a heat capacity of 24.2 J/(K·mol of atoms)."]}, "run_times": {"this_property": ["Our DFT code, r²SCAN single point (8 atoms, 512 k-points): 46 s on 4 vCPUs (Intel Xeon).", "Our DFT code, r²SCAN single point, 82 runs: from 22 s (8 atoms, 512 k-points) to 8.2 min (64 atoms, 64 k-points) on 16 vCPUs, summing to 3.1 h.", "phonopy, phonon spectrum and thermal properties from given force constants (8 atoms): 1 s on 4 vCPUs (Intel Xeon).", "phonopy, phonon density of states from given force constants (8 atoms): 2 s on 4 vCPUs (Intel Xeon).", "phonopy, phonon dispersion from given force constants (8 atoms): 1 s on 4 vCPUs (Intel Xeon).", "Together these used 50 vCPU-hours."]}}